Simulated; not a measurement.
{"material": "amorphous Al₀.₉Mg₀.₁O₁.₄₅ on InP", "family": "amorphous insulators on silicon, germanium and other cubic channels", "design": {"channel": "InP", "host": "Al", "guest": "Mg", "share": 0.1, "nitrogen": 0}, "what": "one periodic stack of amorphous Al₀.₉Mg₀.₁O₁.₄₅ and InP(001), with two interfaces", "formula": "Al64In48Mg7O115P40", "method": "A stack is periodic, with two abrupt interfaces on InP(001), and has no native oxide, interlayer, hydrogen or fixed charge. Both of the channel's faces end in In. The insulator has just enough extra anions to take the electrons of the faces' cut bonds. The insulator was melted and quenched between the faces by the learned potential PET-MAD, with every mass set to 25 u, under restraints that keep the channel whole, its back bonds free of anions, the anions apart and the film unpolarised. Then r²SCAN relaxed it for up to about eight steps at one k-point, with the channel's inner planes held, and lined up the two sides by the potentials at their atoms. The insulator's edges are medians over 6 cells of the glass alone, which PET-MAD quenched and r²SCAN relaxed. They are from PBE0 with 1/ε∞ of exact exchange, in one snapshot of PET-MAD's zero-point and 300 K vibrations. The channel's edges are HSE06's at r²SCAN's lattice, with the valence edge raised as spin–orbit coupling raises r²SCAN's. The code is our DFT code, but for the channel's lattice and spin–orbit shift and the glass's ε∞, which are VASP's.", "check_against_measurements": {"summary": "This method failed its check, against internal photoemission from one group on 12 channels and photoemission from seven groups on silicon. Between channels, a change in the insulator's conduction edge over the channel's valence edge was 0.68 eV off (root mean square), where 0.5 was allowed and predicting no change gives 0.70. A change of insulator was 0.69 eV off for electrons, against 0.64, and 0.87 for holes, against 0.92. Without silica, both were about twice as far off as predicting no change. Against internal photoemission, the conduction edges of insulators other than silica lay 0.5 eV too low on silicon, on average, and 0.5 eV too high on germanium. Barriers for holes were 0.7 eV too high on average, and Al₂O₃'s and HfO₂'s on silicon 0.9 to 2.3 eV too high. Nine of the alloy channels weren't compared, SiGe among them. The channel's gap, which the barrier for electrons subtracts, is unchecked, as are the density, the permittivity and the bonds.", "properties": {}}, "caveats": ["The potential feels no long-range field, and it sets where the ions near the interface end up, and so the interface's dipole. Melting eight pairs again in r²SCAN moved their mean barriers by up to 0.7 eV, and the standard errors leave that out.", "A stack has a gap if r²SCAN gives it over 0.3 eV at its one k-point. The others are averaged in, and the mean is unsound if they are the majority.", "By our own rule, a cell is partly crystallised if its cations' strongest Bragg peak is over half a perfect crystal's. Glassy ones have 0.15 to 0.4 of it, and some lie between.", "The hybrid's gaps of these glasses can miss those of real films by about 2 eV either way. Silica's is 9.9 eV against a measured 8.9 (Afanas'ev and Stesmans, 2000)."], "against_photoemission": "This very pair wasn't compared. In the check's Al₂O₃ on InP, the insulator's conduction edge over the channel's valence edge is within 0.1 eV of one group's measured value, and the barrier for holes is 1.08 eV above what follows from that group's gap of the insulator. This design may miss by another amount.", "this_stack": {"electron_barrier_ev": 2.802, "hole_barrier_ev": 2.952, "r2scan_gap_at_one_k_point_ev": 1.499}, "mean_of_all_stacks": {"electron_barrier_ev": 2.749, "hole_barrier_ev": 3.005, "percent_with_a_gap": 90.0}, "partly_crystallised": false, "strongest_bragg_peak_of_the_cations": 0.135, "mean_atom_of_the_channel_faces": {"bonds_to_insulator_anions": 2.375, "bonds_to_insulator_cations": 0.438, "bonds_along_the_face": 0.0, "share_with_under_four_bonds": 0.0}, "largest_force_left_ev_angstrom": 0.073, "quench_ps": 13.8, "structure_from_learned_potential": {"lattice_angstrom": [[11.81, 0.0, 0.0], [0.0, 11.81, 0.0], [0.0, 0.0, 32.705]], "sites_fractional": [["In", 0.9695, 0.9744, 0.4471], ["In", 0.2825, 0.2573, 0.4379], ["In", 0.0443, 0.5184, 0.4424], ["In", 0.2484, 0.7727, 0.4488], ["In", 0.4106, 0.0207, 0.4764], ["In", 0.6631, 0.2144, 0.4518], ["In", 0.5054, 0.5175, 0.4542], ["In", 0.7488, 0.7349, 0.4529], ["P", 0.1313, 0.3659, 0.3996], ["P", 0.4002, 0.11, 0.4025], ["P", 0.122, 0.887, 0.4033], ["P", 0.3697, 0.6325, 0.4069], ["P", 0.6117, 0.3801, 0.4047], ["P", 0.847, 0.1225, 0.4121], ["P", 0.6155, 0.8717, 0.4152], ["P", 0.8921, 0.6304, 0.4054], ["In", 0.9854, 0.2402, 0.3624], ["In", 0.2564, 0.0067, 0.3594], ["In", 0.0044, 0.7545, 0.3583], ["In", 0.2554, 0.5045, 0.3595], ["In", 0.504, 0.2527, 0.3577], ["In", 0.7373, 0.9861, 0.3643], ["In", 0.5044, 0.7554, 0.3634], ["In", 0.7543, 0.5008, 0.3626], ["P", 0.125, 0.125, 0.316], ["P", 0.375, 0.375, 0.316], ["P", 0.125, 0.625, 0.316], ["P", 0.375, 0.875, 0.316], ["P", 0.625, 0.125, 0.316], ["P", 0.875, 0.375, 0.316], ["P", 0.625, 0.625, 0.316], ["P", 0.875, 0.875, 0.316], ["In", 0.0, 0.0, 0.2708], ["In", 0.25, 0.25, 0.2708], ["In", 0.0, 0.5, 0.2708], ["In", 0.25, 0.75, 0.2708], ["In", 0.5, 0.0, 0.2708], ["In", 0.75, 0.25, 0.2708], ["In", 0.5, 0.5, 0.2708], ["In", 0.75, 0.75, 0.2708], ["P", 0.125, 0.375, 0.2257], ["P", 0.375, 0.125, 0.2257], ["P", 0.125, 0.875, 0.2257], ["P", 0.375, 0.625, 0.2257], ["P", 0.625, 0.375, 0.2257], ["P", 0.875, 0.125, 0.2257], ["P", 0.625, 0.875, 0.2257], ["P", 0.875, 0.625, 0.2257], ["In", 0.0, 0.25, 0.1805], ["In", 0.25, 0.0, 0.1805], ["In", 0.0, 0.75, 0.1805], ["In", 0.25, 0.5, 0.1805], ["In", 0.5, 0.25, 0.1805], ["In", 0.75, 0.0, 0.1805], ["In", 0.5, 0.75, 0.1805], ["In", 0.75, 0.5, 0.1805], ["P", 0.125, 0.125, 0.1354], ["P", 0.375, 0.375, 0.1354], ["P", 0.125, 0.625, 0.1354], ["P", 0.375, 0.875, 0.1354], ["P", 0.625, 0.125, 0.1354], ["P", 0.875, 0.375, 0.1354], ["P", 0.625, 0.625, 0.1354], ["P", 0.875, 0.875, 0.1354], ["In", 0.0074, 0.9979, 0.0896], ["In", 0.255, 0.2473, 0.0882], ["In", 0.008, 0.4958, 0.0903], ["In", 0.2478, 0.7508, 0.0888], ["In", 0.4984, 1.0, 0.0907], ["In", 0.7486, 0.2555, 0.0914], ["In", 0.4987, 0.5002, 0.0891], ["In", 0.7452, 0.7538, 0.0935], ["P", 0.1392, 0.3823, 0.039], ["P", 0.3795, 0.1203, 0.0421], ["P", 0.1309, 0.8768, 0.0421], ["P", 0.373, 0.6293, 0.0398], ["P", 0.6392, 0.3916, 0.0471], ["P", 0.8861, 0.1362, 0.0482], ["P", 0.6246, 0.872, 0.0452], ["P", 0.8917, 0.6466, 0.0549], ["In", 0.9904, 0.272, 0.0005], ["In", 0.2688, 0.9809, 0.9937], ["In", 0.9716, 0.7784, 0.9987], ["In", 0.2579, 0.507, 0.988], ["In", 0.5379, 0.2328, 0.0104], ["In", 0.7546, 0.0084, 0.009], ["In", 0.496, 0.764, 0.9966], ["In", 0.785, 0.5456, 0.0023], ["Mg", 0.4943, 0.4925, 0.5611], ["O", 0.1827, 0.1586, 0.5588], ["Al", 0.4945, 0.4022, 0.6734], ["Al", 0.8212, 0.8818, 0.8442], ["Al", 0.8394, 0.8503, 0.5308], ["Al", 0.8694, 0.1452, 0.8149], ["Al", 0.6854, 0.0658, 0.8658], ["O", 0.1108, 0.099, 0.7348], ["O", 0.4118, 0.6953, 0.7482], ["Al", 0.3231, 0.5685, 0.7385], ["O", 0.2099, 0.0787, 0.95], ["O", 0.5603, 0.3253, 0.553], ["O", 0.741, 0.328, 0.4912], ["O", 0.8684, 0.8576, 0.4779], ["Al", 0.496, 0.9537, 0.583], ["O", 0.433, 0.5012, 0.7751], ["O", 0.7212, 0.1633, 0.8258], ["O", 0.9384, 0.4573, 0.4897], ["O", 0.2607, 0.0374, 0.7947], ["O", 0.5461, 0.1479, 0.7707], ["Al", 0.622, 0.2463, 0.7996], ["O", 0.9337, 0.2275, 0.8553], ["Al", 0.7914, 0.2608, 0.7323], ["Al", 0.2957, 0.0685, 0.5773], ["Al", 0.0212, 0.3516, 0.5144], ["O", 0.4011, 0.112, 0.8379], ["O", 0.5729, 0.5032, 0.8981], ["O", 0.8753, 0.6675, 0.9608], ["Al", 0.53, 0.4568, 0.8502], ["O", 0.8776, 0.0085, 0.831], ["O", 0.5765, 0.1395, 0.8928], ["Mg", 0.7221, 0.6537, 0.8283], ["Mg", 0.2772, 0.9046, 0.8345], ["O", 0.1848, 0.9332, 0.5758], ["Al", 0.7057, 0.3271, 0.5442], ["Al", 0.9106, 0.6866, 0.7773], ["O", 0.9877, 0.2705, 0.9357], ["O", 0.8315, 0.7713, 0.8105], ["O", 0.3822, 0.2034, 0.5826], ["Al", 0.1646, 0.6508, 0.5301], ["O", 0.931, 0.0802, 0.686], ["Mg", 0.9004, 0.1117, 0.5337], ["Al", 0.5235, 0.6226, 0.777], ["Al", 0.13, 0.9327, 0.6293], ["Al", 0.5012, 0.1813, 0.5477], ["O", 0.0551, 0.8419, 0.9452], ["Al", 0.9705, 0.3387, 0.6723], ["Al", 0.8936, 0.5802, 0.6502], ["O", 0.6537, 0.1239, 0.9803], ["O", 0.5377, 0.1514, 0.4931], ["O", 0.7759, 0.0794, 0.9087], ["O", 0.0753, 0.6017, 0.571], ["Al", 0.3314, 0.434, 0.806], ["O", 0.0043, 0.2221, 0.6393], ["O", 0.5282, 0.7319, 0.9315], ["O", 0.6018, 0.6166, 0.5874], ["O", 0.6981, 0.565, 0.4663], ["Al", 0.884, 0.3832, 0.9321], ["O", 0.1313, 0.7769, 0.5025], ["O", 0.2722, 0.7283, 0.9163], ["Al", 0.0724, 0.2774, 0.8486], ["Al", 0.7346, 0.615, 0.565], ["O", 0.0496, 0.6704, 0.8903], ["O", 0.4473, 0.9154, 0.7879], ["O", 0.3996, 0.473, 0.9516], ["O", 0.8738, 0.4048, 0.9848], ["O", 0.1696, 0.1747, 0.8713], ["O", 0.7005, 0.339, 0.7667], ["O", 0.9868, 0.4647, 0.6431], ["O", 0.005, 0.3931, 0.7719], ["Al", 0.0846, 0.49, 0.7958], ["O", 0.8668, 0.9147, 0.9765], ["Al", 0.3282, 0.428, 0.9048], ["O", 0.1129, 0.2177, 0.8022], ["Al", 0.079, 0.2302, 0.5914], ["Al", 0.5459, 0.4474, 0.9478], ["O", 0.0042, 0.6899, 0.6482], ["O", 0.4211, 0.8603, 0.8671], ["O", 0.972, 0.8187, 0.5581], ["O", 0.4035, 0.6804, 0.6282], ["O", 0.7605, 0.7258, 0.5305], ["O", 0.6381, 0.558, 0.9669], ["O", 0.5434, 0.3121, 0.8387], ["Al", 0.1318, 0.1504, 0.5075], ["O", 0.7617, 0.9054, 0.6899], ["O", 0.4767, 0.6007, 0.5103], ["O", 0.9913, 0.2118, 0.5016], ["O", 0.993, 0.0537, 0.9129], ["O", 0.8958, 0.1966, 0.7652], ["O", 0.3283, 0.4361, 0.5519], ["Al", 0.1416, 0.7877, 0.9059], ["Al", 0.7872, 0.4695, 0.4911], ["O", 0.8495, 0.6309, 0.6005], ["O", 0.4041, 0.0277, 0.5408], ["O", 0.3781, 0.5018, 0.6938], ["Al", 0.4214, 0.0705, 0.7845], ["O", 0.5962, 0.7349, 0.6699], ["Mg", 0.372, 0.0016, 0.6754], ["O", 0.9834, 0.9187, 0.6371], ["O", 0.9318, 0.5016, 0.9056], ["O", 0.3786, 0.4839, 0.8556], ["O", 0.195, 0.6565, 0.7167], ["O", 0.7499, 0.653, 0.8876], ["Al", 0.1512, 0.6789, 0.6647], ["O", 0.6107, 0.4877, 0.6675], ["O", 0.7051, 0.1482, 0.7134], ["Mg", 0.3116, 0.7984, 0.5982], ["O", 0.4714, 0.8101, 0.5652], ["Al", 0.1228, 0.7263, 0.759], ["O", 0.8422, 0.3489, 0.6955], ["O", 0.6324, 0.5879, 0.7418], ["Al", 0.5428, 0.1411, 0.7141], ["Al", 0.6327, 0.6317, 0.9184], ["O", 0.3172, 0.293, 0.8077], ["Al", 0.2494, 0.1702, 0.8232], ["O", 0.1877, 0.3381, 0.6124], ["Al", 0.2701, 0.4307, 0.5033], ["Al", 0.1017, 0.4663, 0.6044], ["Al", 0.3979, 0.8041, 0.9162], ["O", 0.7816, 0.2868, 0.9159], ["O", 0.9903, 0.1009, 0.5818], ["Al", 0.4162, 0.7335, 0.5233], ["Al", 0.7859, 0.0518, 0.6856], ["O", 0.1958, 0.8042, 0.6421], ["O", 0.0518, 0.0087, 0.505], ["O", 0.3713, 0.3927, 0.4668], ["O", 0.1704, 0.9202, 0.8796], ["Al", 0.2379, 0.0362, 0.7413], ["O", 0.7744, 0.2055, 0.5601], ["O", 0.3738, 0.2918, 0.9005], ["Al", 0.8934, 0.6727, 0.9069], ["O", 0.8248, 0.5684, 0.7849], ["O", 0.6226, 0.5188, 0.8152], ["O", 0.3717, 0.9764, 0.6152], ["O", 0.418, 0.4264, 0.6231], ["Al", 0.3262, 0.3374, 0.5926], ["Al", 0.3508, 0.8275, 0.7564], ["O", 0.2262, 0.5085, 0.778], ["O", 0.1727, 0.0601, 0.6534], ["Al", 0.0414, 0.2541, 0.7574], ["O", 0.5053, 0.2651, 0.6891], ["O", 0.5941, 0.8803, 0.6173], ["O", 0.7517, 0.4752, 0.5453], ["O", 0.165, 0.3249, 0.4988], ["O", 0.5759, 0.3068, 0.9529], ["O", 0.9858, 0.7664, 0.7379], ["O", 0.5397, 0.9997, 0.689], ["Al", 0.7102, 0.4879, 0.7714], ["Al", 0.6597, 0.6101, 0.6892], ["Al", 0.0767, 0.5215, 0.8932], ["O", 0.2911, 0.6954, 0.5502], ["Al", 0.8982, 0.1722, 0.9053], ["O", 0.0469, 0.635, 0.7937], ["Al", 0.4607, 0.2132, 0.8704], ["O", 0.0742, 0.285, 0.7053], ["Al", 0.9338, 0.0655, 0.6292], ["Al", 0.5411, 0.731, 0.6147], ["O", 0.2005, 0.5586, 0.6367], ["Al", 0.6688, 0.196, 0.9323], ["O", 0.7818, 0.0686, 0.6308], ["Al", 0.0923, 0.8924, 0.5351], ["O", 0.1783, 0.5498, 0.4907], ["O", 0.3821, 0.8369, 0.484], ["Al", 0.1431, 0.0559, 0.9044], ["O", 0.1932, 0.4781, 0.9246], ["Mg", 0.9074, 0.8153, 0.6851], ["Al", 0.9344, 0.9249, 0.9286], ["O", 0.5701, 0.7247, 0.8136], ["O", 0.3741, 0.0998, 0.7309], ["O", 0.2873, 0.908, 0.7177], ["O", 0.5807, 0.0796, 0.5774], ["Al", 0.5313, 0.8582, 0.8307], ["O", 0.6629, 0.9248, 0.8479], ["O", 0.8078, 0.6371, 0.6865], ["O", 0.8782, 0.8315, 0.8916], ["O", 0.3939, 0.8807, 0.9647], ["Al", 0.0744, 0.1405, 0.6853], ["Al", 0.9796, 0.7036, 0.5922], ["O", 0.7949, 0.9826, 0.5479], ["Al", 0.3495, 0.5508, 0.6434], ["O", 0.2485, 0.1159, 0.4768], ["Al", 0.6233, 0.8843, 0.6706], ["Al", 0.7256, 0.0776, 0.5817], ["O", 0.0996, 0.4315, 0.8491], ["O", 0.228, 0.8001, 0.7871], ["O", 0.0267, 0.3649, 0.5676]]}, "structure_after_r2scan": {"lattice_angstrom": [[11.81, 0.0, 0.0], [0.0, 11.81, 0.0], [0.0, 0.0, 32.705]], "sites_fractional": [["In", 0.9649, 0.9726, 0.4476], ["In", 0.2811, 0.2534, 0.4377], ["In", 0.0403, 0.5143, 0.4429], ["In", 0.2431, 0.7709, 0.4496], ["In", 0.4034, 0.0186, 0.4775], ["In", 0.6559, 0.2117, 0.4526], ["In", 0.4995, 0.5151, 0.4548], ["In", 0.7455, 0.7307, 0.4539], ["P", 0.1289, 0.3631, 0.3999], ["P", 0.4016, 0.1065, 0.4031], ["P", 0.1193, 0.8872, 0.4036], ["P", 0.3656, 0.6314, 0.4075], ["P", 0.6091, 0.3792, 0.4053], ["P", 0.843, 0.1218, 0.4126], ["P", 0.6138, 0.8695, 0.416], ["P", 0.8907, 0.6291, 0.406], ["In", 0.9831, 0.2382, 0.3627], ["In", 0.2552, 0.0057, 0.3599], ["In", 0.0035, 0.7533, 0.3587], ["In", 0.2529, 0.502, 0.3599], ["In", 0.5029, 0.2519, 0.3581], ["In", 0.736, 0.984, 0.3647], ["In", 0.5024, 0.7543, 0.364], ["In", 0.7533, 0.499, 0.3632], ["P", 0.125, 0.125, 0.316], ["P", 0.375, 0.375, 0.316], ["P", 0.125, 0.625, 0.316], ["P", 0.375, 0.875, 0.316], ["P", 0.625, 0.125, 0.316], ["P", 0.875, 0.375, 0.316], ["P", 0.625, 0.625, 0.316], ["P", 0.875, 0.875, 0.316], ["In", 0.0, 0.0, 0.2708], ["In", 0.25, 0.25, 0.2708], ["In", 0.0, 0.5, 0.2708], ["In", 0.25, 0.75, 0.2708], ["In", 0.5, 0.0, 0.2708], ["In", 0.75, 0.25, 0.2708], ["In", 0.5, 0.5, 0.2708], ["In", 0.75, 0.75, 0.2708], ["P", 0.125, 0.375, 0.2257], ["P", 0.375, 0.125, 0.2257], ["P", 0.125, 0.875, 0.2257], ["P", 0.375, 0.625, 0.2257], ["P", 0.625, 0.375, 0.2257], ["P", 0.875, 0.125, 0.2257], ["P", 0.625, 0.875, 0.2257], ["P", 0.875, 0.625, 0.2257], ["In", 0.0, 0.25, 0.1805], ["In", 0.25, 0.0, 0.1805], ["In", 0.0, 0.75, 0.1805], ["In", 0.25, 0.5, 0.1805], ["In", 0.5, 0.25, 0.1805], ["In", 0.75, 0.0, 0.1805], ["In", 0.5, 0.75, 0.1805], ["In", 0.75, 0.5, 0.1805], ["P", 0.125, 0.125, 0.1354], ["P", 0.375, 0.375, 0.1354], ["P", 0.125, 0.625, 0.1354], ["P", 0.375, 0.875, 0.1354], ["P", 0.625, 0.125, 0.1354], ["P", 0.875, 0.375, 0.1354], ["P", 0.625, 0.625, 0.1354], ["P", 0.875, 0.875, 0.1354], ["In", 0.0073, 0.9971, 0.0895], ["In", 0.2539, 0.2482, 0.0882], ["In", 0.0086, 0.4939, 0.0904], ["In", 0.2474, 0.7513, 0.0888], ["In", 0.4967, 0.0011, 0.0906], ["In", 0.7495, 0.2546, 0.0911], ["In", 0.4982, 0.5, 0.0891], ["In", 0.7445, 0.7541, 0.0935], ["P", 0.1384, 0.3829, 0.0385], ["P", 0.376, 0.1195, 0.0419], ["P", 0.1272, 0.8734, 0.0418], ["P", 0.372, 0.6296, 0.0397], ["P", 0.6385, 0.3907, 0.0468], ["P", 0.8864, 0.1352, 0.0474], ["P", 0.6226, 0.8721, 0.0455], ["P", 0.8882, 0.6423, 0.0553], ["In", 0.9918, 0.2701, 0.9994], ["In", 0.265, 0.9795, 0.9939], ["In", 0.9648, 0.7737, 0.9992], ["In", 0.2538, 0.5122, 0.9876], ["In", 0.5348, 0.2322, 0.0107], ["In", 0.7522, 0.0081, 0.0093], ["In", 0.4931, 0.7651, 0.9967], ["In", 0.7809, 0.541, 0.0025], ["Mg", 0.486, 0.4895, 0.5622], ["O", 0.1743, 0.1546, 0.5594], ["Al", 0.4851, 0.3978, 0.6742], ["Al", 0.8131, 0.8765, 0.8446], ["Al", 0.8325, 0.8475, 0.5309], ["Al", 0.8611, 0.139, 0.8149], ["Al", 0.6764, 0.0607, 0.8665], ["O", 0.1041, 0.0974, 0.7348], ["O", 0.4031, 0.6905, 0.7489], ["Al", 0.3147, 0.5636, 0.7394], ["O", 0.2005, 0.0756, 0.9508], ["O", 0.5522, 0.3225, 0.5535], ["O", 0.7323, 0.3249, 0.4921], ["O", 0.8624, 0.8569, 0.4781], ["Al", 0.4877, 0.9504, 0.5842], ["O", 0.4242, 0.4965, 0.7757], ["O", 0.713, 0.1574, 0.8264], ["O", 0.931, 0.4526, 0.4893], ["O", 0.2522, 0.0332, 0.795], ["O", 0.5381, 0.1433, 0.7714], ["Al", 0.6139, 0.2413, 0.8005], ["O", 0.9249, 0.2203, 0.8554], ["Al", 0.7826, 0.2568, 0.7329], ["Al", 0.2873, 0.0656, 0.5782], ["Al", 0.0126, 0.3475, 0.5149], ["O", 0.3927, 0.1073, 0.8385], ["O", 0.5647, 0.5001, 0.8982], ["O", 0.8687, 0.6633, 0.9609], ["Al", 0.5215, 0.4519, 0.8506], ["O", 0.8704, 0.0016, 0.83], ["O", 0.5681, 0.1348, 0.8933], ["Mg", 0.7139, 0.6482, 0.8286], ["Mg", 0.2685, 0.8998, 0.8351], ["O", 0.1773, 0.9281, 0.5761], ["Al", 0.6977, 0.3246, 0.5452], ["Al", 0.9025, 0.6807, 0.7783], ["O", 0.9826, 0.2675, 0.9344], ["O", 0.8231, 0.7658, 0.811], ["O", 0.3739, 0.2006, 0.5834], ["Al", 0.1578, 0.6473, 0.5304], ["O", 0.9233, 0.0743, 0.6863], ["Mg", 0.8914, 0.1091, 0.534], ["Al", 0.5147, 0.6177, 0.7776], ["Al", 0.1212, 0.9279, 0.6294], ["Al", 0.4935, 0.1784, 0.5489], ["O", 0.0485, 0.8367, 0.9458], ["Al", 0.9601, 0.3354, 0.6726], ["Al", 0.8847, 0.5771, 0.6504], ["O", 0.6491, 0.1225, 0.9809], ["O", 0.5313, 0.1481, 0.4942], ["O", 0.7676, 0.0752, 0.9091], ["O", 0.068, 0.599, 0.5713], ["Al", 0.3228, 0.4282, 0.8063], ["O", 0.9935, 0.2188, 0.6397], ["O", 0.5223, 0.7286, 0.9319], ["O", 0.5946, 0.615, 0.5879], ["O", 0.6924, 0.5609, 0.4658], ["Al", 0.8777, 0.379, 0.9322], ["O", 0.1251, 0.7735, 0.5027], ["O", 0.2655, 0.724, 0.9183], ["Al", 0.0636, 0.271, 0.8497], ["Al", 0.727, 0.6129, 0.5653], ["O", 0.0429, 0.6662, 0.8909], ["O", 0.4395, 0.911, 0.7883], ["O", 0.3929, 0.4684, 0.9518], ["O", 0.8721, 0.4014, 0.9849], ["O", 0.1614, 0.1683, 0.8717], ["O", 0.6916, 0.3339, 0.7676], ["O", 0.9769, 0.4609, 0.6431], ["O", 0.997, 0.3893, 0.7721], ["Al", 0.0763, 0.4847, 0.7966], ["O", 0.8609, 0.9102, 0.9769], ["Al", 0.32, 0.423, 0.9053], ["O", 0.1037, 0.2131, 0.8028], ["Al", 0.07, 0.2261, 0.5921], ["Al", 0.5389, 0.4443, 0.9479], ["O", 0.996, 0.6856, 0.6488], ["O", 0.4126, 0.8544, 0.8673], ["O", 0.9647, 0.8148, 0.5579], ["O", 0.3949, 0.6763, 0.6286], ["O", 0.7536, 0.7224, 0.5299], ["O", 0.6332, 0.5532, 0.9668], ["O", 0.535, 0.3068, 0.8395], ["Al", 0.1252, 0.1481, 0.5078], ["O", 0.7535, 0.9009, 0.6908], ["O", 0.4705, 0.5972, 0.511], ["O", 0.9839, 0.2076, 0.502], ["O", 0.9848, 0.0488, 0.9136], ["O", 0.8872, 0.1924, 0.7655], ["O", 0.3201, 0.4318, 0.5522], ["Al", 0.1352, 0.7826, 0.9069], ["Al", 0.7798, 0.4659, 0.4915], ["O", 0.8421, 0.629, 0.6006], ["O", 0.3952, 0.0249, 0.5416], ["O", 0.3689, 0.4971, 0.6945], ["Al", 0.4132, 0.0662, 0.7853], ["O", 0.5866, 0.7303, 0.6709], ["Mg", 0.3661, 0.9962, 0.6764], ["O", 0.9747, 0.913, 0.6367], ["O", 0.9243, 0.4976, 0.9056], ["O", 0.37, 0.4779, 0.856], ["O", 0.1868, 0.6527, 0.7173], ["O", 0.7433, 0.6476, 0.8877], ["Al", 0.1425, 0.6749, 0.6654], ["O", 0.6007, 0.4836, 0.6678], ["O", 0.6973, 0.1442, 0.714], ["Mg", 0.3032, 0.7941, 0.5985], ["O", 0.4634, 0.8074, 0.5661], ["Al", 0.1142, 0.721, 0.7599], ["O", 0.8321, 0.3453, 0.696], ["O", 0.6237, 0.5826, 0.7423], ["Al", 0.5346, 0.1369, 0.715], ["Al", 0.6263, 0.6277, 0.9187], ["O", 0.3084, 0.2872, 0.8074], ["Al", 0.2405, 0.1655, 0.8236], ["O", 0.1787, 0.3344, 0.6129], ["Al", 0.2624, 0.4268, 0.5036], ["Al", 0.0927, 0.4625, 0.605], ["Al", 0.3913, 0.8, 0.9169], ["O", 0.7751, 0.2822, 0.9168], ["O", 0.9808, 0.0976, 0.582], ["Al", 0.4104, 0.7301, 0.524], ["Al", 0.7778, 0.0471, 0.6862], ["O", 0.1871, 0.7996, 0.6422], ["O", 0.0473, 0.005, 0.505], ["O", 0.3646, 0.3905, 0.4672], ["O", 0.163, 0.9152, 0.8806], ["Al", 0.23, 0.0329, 0.7417], ["O", 0.7653, 0.2022, 0.5608], ["O", 0.3644, 0.2867, 0.901], ["Al", 0.8863, 0.668, 0.9072], ["O", 0.8167, 0.5625, 0.7854], ["O", 0.614, 0.5135, 0.8156], ["O", 0.3632, 0.9737, 0.6161], ["O", 0.4088, 0.4231, 0.6237], ["Al", 0.3171, 0.3344, 0.5933], ["Al", 0.3422, 0.8226, 0.757], ["O", 0.2175, 0.5033, 0.7786], ["O", 0.1606, 0.0577, 0.6525], ["Al", 0.0335, 0.2504, 0.7578], ["O", 0.4971, 0.2605, 0.6896], ["O", 0.5847, 0.8766, 0.6187], ["O", 0.744, 0.4729, 0.5456], ["O", 0.1564, 0.3224, 0.4991], ["O", 0.5685, 0.3035, 0.9526], ["O", 0.9771, 0.7603, 0.7388], ["O", 0.5326, 0.9954, 0.6901], ["Al", 0.7017, 0.4829, 0.772], ["Al", 0.6504, 0.6051, 0.6898], ["Al", 0.0691, 0.5173, 0.8935], ["O", 0.2846, 0.6914, 0.5502], ["Al", 0.8905, 0.1674, 0.9058], ["O", 0.0388, 0.6298, 0.7947], ["Al", 0.4518, 0.2083, 0.8712], ["O", 0.0638, 0.2822, 0.7056], ["Al", 0.9259, 0.0602, 0.6296], ["Al", 0.5328, 0.7275, 0.6158], ["O", 0.1918, 0.555, 0.6372], ["Al", 0.6612, 0.1923, 0.9326], ["O", 0.7737, 0.0632, 0.6312], ["Al", 0.0852, 0.8885, 0.5353], ["O", 0.172, 0.5469, 0.4907], ["O", 0.378, 0.8337, 0.4843], ["Al", 0.1347, 0.051, 0.9051], ["O", 0.1857, 0.4755, 0.9249], ["Mg", 0.8987, 0.811, 0.6861], ["Al", 0.928, 0.9189, 0.9291], ["O", 0.5619, 0.7201, 0.8139], ["O", 0.3665, 0.0959, 0.7314], ["O", 0.279, 0.9042, 0.7185], ["O", 0.5724, 0.0753, 0.5781], ["Al", 0.5229, 0.8532, 0.8311], ["O", 0.6547, 0.9198, 0.8484], ["O", 0.7981, 0.6331, 0.6865], ["O", 0.8709, 0.827, 0.8919], ["O", 0.389, 0.8789, 0.9647], ["Al", 0.0654, 0.138, 0.6854], ["Al", 0.9725, 0.7012, 0.5929], ["O", 0.7862, 0.9791, 0.548], ["Al", 0.3405, 0.5472, 0.6444], ["O", 0.2417, 0.1141, 0.4766], ["Al", 0.6152, 0.8791, 0.6719], ["Al", 0.7174, 0.0739, 0.5823], ["O", 0.091, 0.4253, 0.8498], ["O", 0.2198, 0.7949, 0.7877], ["O", 0.018, 0.361, 0.568]]}, "definitions": "The barrier for holes is the channel's valence edge less the insulator's, and that for electrons is the insulator's conduction edge less the channel's. By our own rule, the glass's valence edge passes over one filled level for every 20 anions, which in oxides usually puts it 0.2 to 0.7 eV under the highest, and with nitrogen can put it further. Its conduction edge passes over up to as many empty levels that are spread over fewer than ten atoms.", "run_times": ["r²SCAN and HSE06 on the channel's crystal in our DFT code (8 atoms): 28 s on 16 vCPUs (AMD EPYC).", "melt, quench and vibrations of the glass with PET-MAD, 6 runs (125 atoms): 3,907 to 4,171 s each on 4 vCPUs (AMD EPYC).", "r²SCAN relaxation of the glass in our DFT code, 6 runs (125 atoms): 93 to 195 s each on 16 vCPUs (AMD EPYC).", "levels of the glass in our DFT code, once with HSE06 and twice with dielectric-dependent PBE0, 6 runs (125 atoms): 194 to 330 s each on 16 vCPUs (AMD EPYC).", "melt and quench of the insulator on the channel with PET-MAD, 10 runs (274 atoms): 1,284 to 1,619 s each on 16 vCPUs (AMD EPYC).", "r²SCAN relaxation of the stack in our DFT code, 10 runs (274 atoms): 150 to 341 s each on 16 vCPUs (AMD EPYC, Intel Xeon)."]}